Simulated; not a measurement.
{"formula": "LaYS2F2", "space_group": "P4mm", "property": "relaxed structure and formation energy", "method": {"name": "r²SCAN", "program": "dft", "known_error": "On oxides and halides in our tests, it missed measured formation enthalpies by 0.07 eV per atom and volumes by 1% on average. Its competing phases and elements may have used any of our builds. Put on one zero, their energies agreed within 0.13 meV per atom in nine of ten, but about one magnetic run in fifty ended in another state."}, "notes": ["A learned potential took the relaxation's first steps, and DFT finished it. No distortion of lower symmetry was looked for, except any that an order of spins or orbitals brings, so the crystal may be unstable against one.", "The hull is built from a list of measured and predicted phases of these elements, in the same method. Most of those were relaxed by a learned potential and then loosely by DFT, which in a few left the potential's cell as it was.", "In our tests the cohesive energies of 22 transition metals missed by 0.4 eV per atom on average, and a compound carries its elements' errors in proportion.", "A label such as S1 counts that element's sites, in the structure's order.", "Our list of phases has no other structure of this formula, so none was compared.", "The gap in r²SCAN is typically 20 to 30% too narrow, by our tests."], "structure": {"cell": {"a": 3.919, "c": 6.918}, "sites": [["La", "1a", 0, 0, 0], ["Y", "1b", 0.5, 0.5, 0.4581], ["S", "1a", 0, 0, 0.5713], ["S", "1b", 0.5, 0.5, 0.8659], ["F", "2c", 0.5, 0, 0.2359]], "relaxed_in": "r²SCAN", "before_relaxation": {"source": "a calculated one from the Open Quantum Materials Database", "space_group": "P4mm", "cell": {"a": 3.878, "c": 6.906}, "sites": [["La", "1a", 0, 0, 0], ["Y", "1b", 0.5, 0.5, 0.4616], ["S", "1a", 0, 0, 0.5762], ["S", "1b", 0.5, 0.5, 0.8642], ["F", "2c", 0.5, 0, 0.2366]]}}, "values": {"formation_energy_eV_per_atom": -3.372, "energy_above_hull_meV_per_atom": 32, "cohesive_energy_eV_per_atom": 5.99, "band_gap_eV": 1.78, "gap_is_direct": true, "least_direct_gap_eV": 1.78, "density_g_per_cm3": 5.16, "volume_Å3_per_atom": 17.71, "magnetic_order": "none", "dimensions_of_bonding": 3, "is_polar": true, "nearest_neighbours_Å": {"Y–F": 2.49, "La–F": 2.55, "Y–S": 2.82}, "neighbours": {"La": "4 F at 2.55 Å and 5 S (4 at 2.92 and 1 at 2.97 Å) [1 more S at 3.95 Å]", "Y": "4 F at 2.49 Å and 5 S (1 at 2.82 and 4 at 2.88 Å)", "S1": "4 Y at 2.88 Å and 1 La at 2.97 Å", "S2": "1 Y at 2.82 Å and 4 La at 2.92 Å", "F": "2 Y at 2.49 Å and 2 La at 2.55 Å"}, "shortest_distances_of_other_pairs_Å": {"La–La": 3.92, "Y–Y": 3.92}, "lowest_mixture_of_other_formulas": [{"formula": "LaSF", "space_group": "P4/nmm", "share_of_atoms": 0.5, "formation_energy_eV_per_atom": -3.459, "structure_is_from": "the Materials Project"}, {"formula": "YSF", "space_group": "P4/nmm", "share_of_atoms": 0.5, "formation_energy_eV_per_atom": -3.349, "structure_is_from": "the Materials Project"}], "energy_above_that_mixture_meV_per_atom": 32}, "notes_on_the_results": {"notes": ["Through its 5 S and 4 F, La shares faces with 4 La, edges with 8 Y, and corners with 4 La. Through its 5 S and 4 F, Y shares faces with 4 Y, edges with 8 La, and corners with 4 Y.", "The formation energy is relative to double hcp La, hcp Y (ferromagnetic in r²SCAN, unlike the real metal; the moments lower that metal by about 40 meV per Y atom), orthorhombic S₈ and F₂ molecules.", "No moments survive from a start with parallel spins.", "The band gap is direct, at Γ."]}, "run_times": {"relaxation_and_ground_state": ["The learned potential PET-MAD, first guess at the structure, which DFT may not use (6 atoms): 15 s on 4 vCPUs (AMD EPYC).", "r²SCAN single point, 2 runs (6 atoms): 8 s (96 k-points, spin-polarised) and 8 s (384 k-points) on 4 vCPUs (AMD EPYC).", "r²SCAN relaxation (6 atoms, 96 k-points, 5 steps): 9 s on 4 vCPUs (AMD EPYC).", "r²SCAN single point with band energies, 2 runs (6 atoms, 96 k-points): 6 s (bands at 12 k-points) and 10 s (bands at 78 k-points) on 4 vCPUs (AMD EPYC).", "Together these used 3.7 vCPU-minutes."]}}